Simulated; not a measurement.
{"formula": "Hf5MoFe4", "space_group": "P4/mmm", "property": "orbital make-up of the electronic states", "method": {"name": "r²SCAN, with Löwdin's projections of the states", "program": "our DFT code", "known_error": "In our tests on 61 crystals, our DFT code and VASP agreed within 0.05 eV on a centre and 1 point on a share nine times in ten, but another choice of orbitals often changes a share by 10 to 60% of itself, and typically moves a centre by 0.1 eV, or by 0.3 for an early metal's d and 0.7 for a metal's p."}, "notes": ["Our DFT code projects the states on free atoms' orbitals, made orthogonal by Löwdin's method, and our own script averages over energy, so counts and shares are approximate.", "A shell's centre is the mean energy of the middle 80% of its filled states, over all its element's atoms, and its marks are the means around their 10% and 90% points. Its count includes its share of the bonds, so a formally empty shell has one too.", "Energies are from the Fermi level, and states are counted down to −12 eV, or −17 for Hf 5d and Mo 4d. A shell may have gaps between its marks, so its centre is a mean and needn't be a level. Weight in a distant band can pull a mark far out, and the centre too.", "Densities of states are of both spins, and are converged to about 5%, except beside narrow peaks and in dips. Those at the Fermi level are averaged over about 0.1 eV, so beside a steep edge they take in its tail.", "The rest of the states lies in shells that aren't named, such as most elements' outer s, or in no orbital, as between the atoms. Most metals' empty p shells aren't projected on, so their neighbours' counts and shares take in part of that weight.", "These states are calculated without spin–orbit coupling, which would split Hf 5d.", "The remaining notes are on the crystal's structure and ground state.", "r²SCAN puts the magnetic metals Cr, Fe and Co too low in energy beside many of their compounds, so one that has been made can seem unstable, most of all where that element is among its competing phases.", "r²SCAN can give a metal moments that are too large, or that the real one lacks, and can choose the wrong order."], "caution": "The crystal's structure or ground state is in some doubt; see the notes after the results.", "structure": {"cell": {"a": 3.179, "c": 15.899}, "sites": [["Hf", "1a", 0, 0, 0], ["Hf", "2g", 0, 0, 0.1948], ["Hf", "2g", 0, 0, 0.3906], ["Mo", "1d", 0.5, 0.5, 0.5], ["Fe", "2h", 0.5, 0.5, 0.0974], ["Fe", "2h", 0.5, 0.5, 0.2928]], "relaxed_in": "r²SCAN", "starting_structure": "a calculated one from the Alexandria database"}, "values": {"filled_shells": {"Hf 5d": {"electrons_per_atom": 3.1, "centre_eV": -2.11, "lower_mark_eV": -3.9, "upper_mark_eV": -0.6}, "Mo 4d": {"electrons_per_atom": 5.4, "centre_eV": -1.68, "lower_mark_eV": -3.5, "upper_mark_eV": -0.3}, "Fe 3d": {"electrons_per_atom": 6.9, "centre_eV": -1.49, "lower_mark_eV": -3.0, "upper_mark_eV": -0.5}}, "states_at_the_fermi_level_per_eV_per_atom": 0.61, "mean_states_per_eV_per_atom_in_ranges_from_the_fermi_level": {"−1.5 to 0 eV": 1.67, "−0.3 to 0 eV": 0.84, "0 to 0.3 eV": 0.56, "0 to 1.5 eV": 0.61}, "shares_at_the_fermi_level_percent": {"Fe 3d": 37, "Hf 5d": 24, "Mo 4d": 24, "the rest": 15}, "states_at_the_fermi_level_per_eV_per_atom_of_its_element": {"Hf 5d": 0.29, "Mo 4d": 1.46, "Fe 3d": 0.57}}, "ground_state": {"method": "r²SCAN", "program": "our DFT code", "energy_above_hull_meV_per_atom": 101, "magnetic_order": "antiferromagnetic", "kind_of_order_is_decided_in_this_method": false}, "notes_on_the_results": {"notes": ["Within 1.5 eV of the Fermi level the density of states, per eV and atom and averaged over about 0.1 eV, is highest (2.54) at −1.15 eV. It stays above half of that from −2.03 to −0.33 eV, which reaches beyond those 1.5 eV. Within 1.5 eV of the Fermi level it is lowest (0.48) at +0.55 eV.", "The remaining notes are on the crystal's structure and ground state.", "The magnetic order is undecided, since the lowest states are too close to rank with confidence."]}, "run_times": {"this_property": ["Our DFT code, r²SCAN single point with density of states, 2 runs (20 atoms, 363 k-points, 1,323-point k-mesh for the density of states, spin-polarised): 92 s to 2.5 min each on 16 vCPUs (AMD EPYC)."]}}